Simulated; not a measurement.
{"formula": "Cs2Sb", "space_group": "Pnma", "property": "the band gap in LAK, TASK, mTASK or HLE17, semilocal stand-ins for a hybrid", "method": {"name": "a meta-GGA made for gaps, starting from the crystal as relaxed in r²SCAN+rVV10", "program": "VASP 6.6.1", "settings": {"functional": "LAK"}, "run_in": "LAK", "in_general": "Each meta-GGA is self-consistent on the ground state's structure and magnetic order, without spin–orbit coupling. Against measured gaps, our mean signed errors for s–p semiconductors and for insulators over 4.5 eV were: TASK +0.1 and −0.5 eV, mTASK +0.4 and +0.5, LAK −0.2 and −2.4, HLE17 −0.3 and −1.7, and r²SCAN −0.6 and −2.5. All were low for oxides with empty d shells, and TASK averaged −0.7 in oxides and fluorides. VASP gives the levels, and our own scripts find the band edges. Any check in GPAW calls Libxc through a wrapper of our own for LAK and HLE17, and makes some of its PAW files afresh."}, "values": {"band_gap_in_LAK_in_eV": 0.65, "excess_of_the_least_direct_gap_over_the_band_gap_in_LAK_in_eV": 0.09}, "structure": {"cell": {"a": 16.051, "b": 6.346, "c": 11.129}, "sites": [["Cs", "4c", 0.0048, 0.25, 0.1727], ["Cs", "4c", 0.207, 0.25, 0.9123], ["Cs", "4c", 0.255, 0.25, 0.245], ["Cs", "4c", 0.4416, 0.25, 0.918], ["Sb", "4c", 0.1665, 0.25, 0.569], ["Sb", "4c", 0.347, 0.25, 0.5959]], "relaxed_in": "r²SCAN+rVV10", "starting_structure": "a measured one from the Crystallography Open Database"}, "notes_on_the_results": {"notes": ["Band gap in LAK, by VASP, on the structure that r²SCAN+rVV10 gave: 0.65 eV, indirect, from a point near k = (0.37, 0.26, 0) to Γ. At their nearest, the two edges' k-points lie 0.30 Å⁻¹ apart. The least direct gap is 0.74 eV, at Γ. Here k is in the reciprocal axes of the conventional cell.", "Band gap in r²SCAN+rVV10 itself, by our DFT code in the ground state: 0.59 eV, indirect, from a point near k = (0.37, 0.26, 0) to Γ."]}, "run_times": {"this_calculation": ["VASP, LAK ground state and band-edge search (24 atoms, 24 k-points): 28 min on 16 vCPUs (AMD EPYC)."]}}